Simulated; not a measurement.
{"formula": "Ca3PdSb2", "space_group": "Pnma", "property": "relaxed structure and formation energy", "method": {"name": "r²SCAN+rVV10", "program": "dft"}, "notes": ["A learned potential took the relaxation's first steps, and DFT finished it. No distortion of lower symmetry was looked for, except any that an order of spins or orbitals brings, so the crystal may be unstable against one.", "The values with spin–orbit coupling rest on a further run, with no atom moved. All the others leave it out.", "The hull is built from a list of measured and predicted phases of these elements, in the same method. Most of those were relaxed by a learned potential and then loosely by DFT, which in a few left the potential's cell as it was.", "In our tests the cohesive energies of 22 transition metals missed by 0.4 eV per atom on average, and a compound carries its elements' errors in proportion.", "A label such as Ca1 counts that element's sites, in the structure's order.", "The formation energy is relative to fcc Ca, fcc Pd (ferromagnetic in r²SCAN+rVV10, unlike the real metal; the moments lower that metal by about 10 meV per Pd atom) and rhombohedral Sb.", "Our list of phases has no other structure of this formula, so none was compared.", "Without spin–orbit coupling, a narrow gap in r²SCAN+rVV10 of a compound of Sb, Te, Hg or Tl can be too wide as well as too narrow."], "caution": "Some of these results are doubtful; see the notes after them.", "values": {"formation_energy_eV_per_atom": -1.132, "energy_above_hull_meV_per_atom": 0, "cohesive_energy_eV_per_atom": 3.91, "band_gap_eV": 0.34, "gap_is_direct": false, "least_direct_gap_eV": 0.39, "density_g_per_cm3": 4.74, "volume_Å3_per_atom": 27.42, "magnetic_order": "none", "formation_energy_with_spin_orbit_eV_per_atom": -1.13, "band_gap_with_spin_orbit_eV": 0.32, "least_direct_gap_with_spin_orbit_eV": 0.38, "dimensions_of_bonding": 3, "is_polar": false, "nearest_neighbours_Å": {"Pd–Sb": 2.73, "Ca–Pd": 3.01}, "neighbours": {"Ca1": "1 Pd at 3.01 Å, 5 Sb (2 at 3.20, 2 at 3.22 and 1 at 3.32 Å) and 2 Ca at 3.90 Å", "Ca2": "2 Pd at 3.02 Å, 5 Sb at 3.16 to 3.67 Å and 3 Ca (1 at 3.51 and 2 at 3.94 Å)", "Ca3": "3 Pd (1 at 3.13 and 2 at 3.15 Å), 5 Sb (1 at 3.17, 2 at 3.22 and 2 at 3.30 Å) and 5 Ca (1 at 3.51, 2 at 3.90 and 2 at 3.94 Å)", "Pd": "3 Sb (1 at 2.73 and 2 at 2.77 Å) and 6 Ca at 3.01 to 3.15 Å", "Sb1": "1 Pd at 2.73 Å and 8 Ca at 3.22 to 3.67 Å", "Sb2": "2 Pd at 2.77 Å (111° apart) and 7 Ca at 3.16 to 3.23 Å"}, "lowest_mixture_of_other_formulas": [{"formula": "Ca3Pd2Sb2", "space_group": "Pbcm", "share_of_atoms": 0.525, "formation_energy_eV_per_atom": -1.031, "structure_is_from": "Alexandria"}, {"formula": "Ca16Sb11", "space_group": "P-42_1m", "share_of_atoms": 0.45, "formation_energy_eV_per_atom": -1.224, "structure_is_from": "Alexandria"}, {"formula": "CaPd2", "space_group": "Fd-3m", "share_of_atoms": 0.025, "formation_energy_eV_per_atom": -0.697, "structure_is_from": "the Materials Project"}], "energy_above_that_mixture_meV_per_atom": -23}, "structure": {"cell": {"a": 12.249, "b": 4.56, "c": 11.783}, "sites": [["Ca", "4c", 0.0517, 0.25, 0.1229], ["Ca", "4c", 0.2287, 0.25, 0.799], ["Ca", "4c", 0.3805, 0.25, 0.0512], ["Pd", "4c", 0.1238, 0.25, 0.3669], ["Sb", "4c", 0.3071, 0.25, 0.4982], ["Sb", "4c", 0.492, 0.25, 0.8082]], "relaxed_in": "r²SCAN+rVV10", "before_relaxation": {"source": "a calculated one from the Alexandria database", "space_group": "Pnma", "cell": {"a": 12.339, "b": 4.603, "c": 11.899}, "sites": [["Ca", "4c", 0.0522, 0.25, 0.1226], ["Ca", "4c", 0.2277, 0.25, 0.8], ["Ca", "4c", 0.3809, 0.25, 0.0515], ["Pd", "4c", 0.1242, 0.25, 0.3669], ["Sb", "4c", 0.3072, 0.25, 0.499], ["Sb", "4c", 0.4915, 0.25, 0.8077]]}}, "notes_on_the_results": {"notes": ["With a gap as narrow as this crystal's, r²SCAN+rVV10 can put the wrong valley lowest, as it does in Ge.", "The relaxed crystal is itself among the listed phases, one from Alexandria.", "No moments survive from a start with parallel spins.", "The band gap is indirect, from Γ to a point near k = (0.42, 0, 0). At their nearest, the two edges' k-points lie 0.21 Å⁻¹ apart. The least direct gap lies at a point near k = (0.33, 0, 0). Here k is in the reciprocal axes of the conventional cell.", "Spin–orbit coupling changes the gap by at most a third, and on average narrows the direct gaps by under a third of the least one, so the bands are taken not to be inverted by it. Its band edges weren't searched for again with spin–orbit coupling, so its gap with that may be too wide."], "on_the_method": {"known_error": "On compounds with a large volume per atom in our tests, it missed measured formation enthalpies by 0.06 eV per atom and volumes by 1.7% on average. Its competing phases and elements may have used any of our builds. Put on one zero, their energies agreed within 0.13 meV per atom in nine of ten, but about one magnetic run in fifty ended in another state."}}, "run_times": {"relaxation_and_ground_state": ["The learned potential PET-MAD, first guess at the structure, which DFT may not use (24 atoms): 15 s on 4 vCPUs (AMD EPYC).", "r²SCAN+rVV10 single point, 4 runs (24 atoms): from 7 s (20 k-points, spin-polarised, light settings) to 28 s (20 k-points, spin-polarised) on 16 vCPUs, summing to 58 s.", "r²SCAN+rVV10 single point, 2 runs (24 atoms, 20 k-points): 22 s (light settings) and 34 s on 4 vCPUs (Intel Xeon).", "r²SCAN+rVV10 relaxation (24 atoms, 32 k-points, 5 steps): 26 s on 16 vCPUs (Intel Xeon).", "r²SCAN+rVV10 single point with band energies, 2 runs (24 atoms, 40 k-points): 19 s (bands at 24 k-points) and 45 s (bands at 49 k-points) on 16 vCPUs.", "r²SCAN+rVV10+SOC single point with band energies (24 atoms, 20 k-points, bands at 14 k-points): 25 s on 16 vCPUs (AMD EPYC).", "Together these used 51 vCPU-minutes."]}}